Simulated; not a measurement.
{"formula": "BaMn8O16", "space_group": "P2/c", "property": "electric field gradients and quadrupole couplings", "method": {"name": "r²SCAN+U (U = 1.7 eV on Mn)", "program": "dft", "known_error": "In our tests on 74 crystals, none a known magnet or with a U, 83 quadrupole couplings lay typically 10% from the measured ones, but small ones can be far off, and in four salts with nearly degenerate d orbitals Fe's Mössbauer splittings were mostly 1.6 to 3 times too large."}, "notes": ["The gradients are for atoms at rest. Vzz is the tensor's principal value of largest size. A coupling is the size of eQVzz/h, for the isotope's tabulated quadrupole moment Q (Stone, IAEA, INDC(NDS)-0833, 2021). A site's number counts its element's sites in the structure's order.", "The gradients are those of the magnetic state, whose order, uneven filling of the orbitals or slight distortion can give a site a gradient or an asymmetry that the structure's symmetry forbids. Where it makes a site's atoms differ, the largest is given. An NQR line leaves out the hyperfine field of that order, which would split it.", "The remaining notes are on the crystal's structure and ground state.", "In our tests on oxides, the gap in r²SCAN with a U missed measured ones by 0.5 eV on average, and was about as often too wide as too narrow.", "r²SCAN+U can choose the wrong magnetic order, or give one to a crystal that really has none."], "caution": "Some of these results are doubtful; see the notes after them.", "structure": {"cell": {"a": 9.627, "b": 5.764, "c": 13.902, "beta": 133.38}, "sites": [["Ba", "2e", 0, 0.132, 0.25], ["Mn", "4g", 0.1813, 0.1282, 0.5856], ["Mn", "4g", 0.1805, 0.3717, 0.0833], ["Mn", "4g", 0.4769, 0.3827, 0.8944], ["Mn", "4g", 0.4836, 0.1206, 0.4007], ["O", "4g", 0.054, 0.1214, 0.9553], ["O", "4g", 0.0567, 0.3744, 0.4568], ["O", "4g", 0.2744, 0.1209, 0.2066], ["O", "4g", 0.2777, 0.3786, 0.6997], ["O", "4g", 0.3534, 0.1121, 0.911], ["O", "4g", 0.3556, 0.3685, 0.4007], ["O", "4g", 0.3869, 0.1297, 0.596], ["O", "4g", 0.383, 0.3582, 0.0974]], "relaxed_in": "r²SCAN+U (U = 1.7 eV on Mn)", "starting_structure": "a calculated one from the Materials Project"}, "values": {"sites": {"Ba": {"Vzz_1e21_V_per_m2": 8.13, "asymmetry": 0.78, "isotope": "137Ba", "quadrupole_coupling_size_MHz": 46.4, "highest_NQR_line_MHz": 25.5}, "Mn1": {"Vzz_1e21_V_per_m2": 1.8, "asymmetry": 0.95, "Vzz_axis": "at 84° to its shortest bond (to O)", "isotope": "55Mn", "quadrupole_coupling_size_MHz": 14.4, "highest_NQR_line_MHz": 3.84}, "Mn2": {"Vzz_1e21_V_per_m2": 3.62, "asymmetry": 0.25, "Vzz_axis": "at 87° to its shortest bond (to O)", "isotope": "55Mn", "quadrupole_coupling_size_MHz": 28.9, "highest_NQR_line_MHz": 8.56}, "Mn3": {"Vzz_1e21_V_per_m2": 6.3, "asymmetry": 0.44, "Vzz_axis": "at 14° to its shortest bond (to O)", "isotope": "55Mn", "quadrupole_coupling_size_MHz": 50.3, "highest_NQR_line_MHz": 14.6}, "Mn4": {"Vzz_1e21_V_per_m2": 2.65, "asymmetry": 0.57, "Vzz_axis": "towards a neighbouring O", "isotope": "55Mn", "quadrupole_coupling_size_MHz": 21.1, "highest_NQR_line_MHz": 5.99}, "O1": {"Vzz_1e21_V_per_m2": -3.17, "asymmetry": 0.53, "isotope": "17O", "quadrupole_coupling_size_MHz": 1.96, "highest_NQR_line_MHz": 0.56}, "O2": {"Vzz_1e21_V_per_m2": -3.27, "asymmetry": 0.28, "isotope": "17O", "quadrupole_coupling_size_MHz": 2.02, "highest_NQR_line_MHz": 0.598}, "O3": {"Vzz_1e21_V_per_m2": -9.47, "asymmetry": 0.27, "isotope": "17O", "quadrupole_coupling_size_MHz": 5.86, "highest_NQR_line_MHz": 1.73}, "O4": {"Vzz_1e21_V_per_m2": -10.8, "asymmetry": 0.03, "isotope": "17O", "quadrupole_coupling_size_MHz": 6.69, "highest_NQR_line_MHz": 2.01}, "O5": {"Vzz_1e21_V_per_m2": -5.0, "asymmetry": 0.79, "isotope": "17O", "quadrupole_coupling_size_MHz": 3.09, "highest_NQR_line_MHz": 0.847}, "O6": {"Vzz_1e21_V_per_m2": -5.72, "asymmetry": 0.5, "isotope": "17O", "quadrupole_coupling_size_MHz": 3.54, "highest_NQR_line_MHz": 1.02}, "O7": {"Vzz_1e21_V_per_m2": -8.53, "asymmetry": 0.48, "isotope": "17O", "quadrupole_coupling_size_MHz": 5.28, "highest_NQR_line_MHz": 1.52}, "O8": {"Vzz_1e21_V_per_m2": -8.11, "asymmetry": 0.79, "isotope": "17O", "quadrupole_coupling_size_MHz": 5.02, "highest_NQR_line_MHz": 1.37}}}, "ground_state": {"method": "r²SCAN+U", "program": "dft", "energy_above_hull_meV_per_atom": 0, "magnetic_order": "antiferromagnetic"}, "notes_on_the_results": {"notes": ["By Löwdin's projections, Mn2's d orbitals hold 4.97 electrons, and dxy + dx²−y² − (dxz + dyz)/2 − dz² is +0.04, with z along the axis of Vzz; Mn3's d orbitals hold 5.00 electrons, and dxy + dx²−y² − (dxz + dyz)/2 − dz² is +0.37, with z along the axis of Vzz; Mn4's d orbitals hold 4.96 electrons, and dxy + dx²−y² − (dxz + dyz)/2 − dz² is −0.01, with z along the axis of Vzz. These counts move charge from anions to cations, so they compare only between sites with like neighbours, and to about 0.03 electron. A positive imbalance makes Vzz more positive, but uneven p orbitals, which aren't counted, often outweigh it.", "Where the asymmetry is near 1, Vzz's sign and axis say little.", "The remaining notes are on the crystal's structure and ground state.", "Against the structure on which the magnetic orders were first compared, the lowest one's relaxation strains the crystal by up to 2.3% and shifts atoms by up to 0.12 Å.", "The electrons with a U may settle in several states, and this is the lowest that a search found in this cell."]}, "run_times": {"this_property": ["r²SCAN+U single point with electric field gradients (50 atoms, 72 k-points, spin-polarised): 4.2 min on 16 vCPUs (Intel Xeon).", "r²SCAN+U single point (50 atoms, 72 k-points, spin-polarised): 2.8 min on 16 vCPUs (AMD EPYC).", "Together these used 1.9 vCPU-hours."]}}